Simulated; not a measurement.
{"formula": "Hf6CrSb2", "space_group": "P-62m", "property": "relaxed structure and formation energy", "method": {"name": "r²SCAN", "program": "dft", "known_error": "On magnetic metals in our tests, it missed measured formation enthalpies by 0.08 eV per atom and volumes by 2% on average. Its competing phases and elements may have used any of our builds. Put on one zero, their energies agreed within 0.13 meV per atom in nine of ten, but about one magnetic run in fifty ended in another state."}, "notes": ["A learned potential took the relaxation's first steps, and DFT finished it. No distortion of lower symmetry was looked for, except any that an order of spins or orbitals brings, so the crystal may be unstable against one.", "The values with spin–orbit coupling rest on a further run, with no atom moved and the spins started along c. All the others leave it out.", "The hull is built from a list of measured and predicted phases of these elements, in the same method. Most of those were relaxed by a learned potential and then loosely by DFT, which in a few left the potential's cell as it was.", "In our tests the cohesive energies of 22 transition metals missed by 0.4 eV per atom on average, and a compound carries its elements' errors in proportion.", "The states at the Fermi level are averaged over about 0.1 eV.", "A label such as Hf1 counts that element's sites, in the structure's order.", "Our list of phases has no other structure of this formula, so none was compared.", "r²SCAN puts the magnetic metals Cr, Fe and Co too low in energy beside many of their compounds, so one that has been made can seem unstable, most of all where that element is among its competing phases. In our tests, the formation energies of CoSb, Co₂P, Zr₂Co, HfCo₂, FeGe, FeSi and Cr₃Si lay about 0.1 to 0.2 eV per atom above measured ones, but those of Pt's alloys with Cr or Fe (CrPt₃, FePt, FePt₃ and Fe₃Pt) lay about as far below.", "r²SCAN can give a metal moments that are too large, or that the real one lacks, and can choose the wrong order."], "values": {"formation_energy_eV_per_atom": -0.366, "energy_above_hull_meV_per_atom": 24, "cohesive_energy_eV_per_atom": 5.56, "band_gap_eV": 0.0, "states_at_fermi_level_per_eV_per_atom": 0.53, "unenhanced_sommerfeld_coefficient_mJ_per_K2_per_mol_of_atoms": 1.25, "density_g_per_cm3": 11.98, "volume_Å3_per_atom": 21.04, "magnetic_order": "ferromagnetic", "kind_of_order_is_decided_in_this_method": true, "net_moment_μB_per_formula_unit": 2.53, "formation_energy_with_spin_orbit_eV_per_atom": -0.369, "band_gap_with_spin_orbit_eV": 0.0, "states_at_fermi_level_with_spin_orbit_per_eV_per_atom": 0.55, "dimensions_of_bonding": 3, "is_polar": false, "nearest_neighbours_Å": {"Hf–Cr": 2.63, "Hf–Sb": 2.97}, "neighbours": {"Hf1": "4 Sb at 3.00 Å, 1 Cr at 3.04 Å and 8 Hf (4 at 3.24, 2 at 3.34 and 2 at 3.71 Å)", "Hf2": "2 Cr at 2.63 Å (90° apart), 2 Sb at 2.97 Å and 10 Hf at 3.23 to 3.71 Å", "Cr": "9 Hf (6 at 2.63 and 3 at 3.04 Å)", "Sb": "9 Hf (3 at 2.97 and 6 at 3.00 Å)"}, "shortest_distances_of_other_pairs_Å": {"Cr–Cr": 3.71, "Sb–Sb": 3.71}, "lowest_mixture_of_other_formulas": [{"formula": "Hf3Sb", "space_group": "I-4", "share_of_atoms": 0.889, "formation_energy_eV_per_atom": -0.439, "structure_is_from": "the Materials Project"}, {"formula": "Cr", "share_of_atoms": 0.111}], "energy_above_that_mixture_meV_per_atom": 24}, "structure": {"cell": {"a": 7.677, "c": 3.71}, "sites": [["Hf", "3f", 0.3953, 0, 0], ["Hf", "3g", 0.757, 0, 0.5], ["Cr", "1a", 0, 0, 0], ["Sb", "2d", "1/3", "2/3", 0.5]], "relaxed_in": "r²SCAN", "before_relaxation": {"source": "a calculated one from the Open Quantum Materials Database", "space_group": "P-62m", "cell": {"a": 7.742, "c": 3.628}, "sites": [["Hf", "3f", 0.3902, 0, 0], ["Hf", "3g", 0.7582, 0, 0.5], ["Cr", "1a", 0, 0, 0], ["Sb", "2d", "1/3", "2/3", 0.5]]}}, "notes_on_the_results": {"notes": ["The formation energy is relative to hcp Hf, antiferromagnetic bcc Cr and rhombohedral Sb."]}, "run_times": {"relaxation_and_ground_state": ["The learned potential PET-OMat, first guess at the structure, which DFT may not use (9 atoms): 8 s on 4 vCPUs (AMD EPYC).", "r²SCAN single point, 8 runs (9 atoms): from 18 s (63 k-points, spin-polarised) to 86 s (637 k-points, spin-polarised) on 4 vCPUs (AMD EPYC), summing to 5.5 min.", "r²SCAN single point, 8 runs (spin-polarised): from 24 s (18 atoms, 150 k-points, light settings) to 3.8 min (36 atoms, 192 k-points) on 16 vCPUs (AMD EPYC), summing to 13 min.", "r²SCAN relaxation, 3 runs (spin-polarised): from 25 s (9 atoms, 250 k-points, 6 steps) to 2.8 min (36 atoms, 63 k-points, 5 steps) on 16 vCPUs (AMD EPYC), summing to 5.6 min.", "r²SCAN single point with band energies (9 atoms, 768 k-points, bands at 132 k-points, spin-polarised): 48 s on 16 vCPUs (AMD EPYC).", "r²SCAN single point with density of states (9 atoms, 128 k-points, 1,024-point k-mesh for the density of states, spin-polarised): 19 s on 16 vCPUs (AMD EPYC).", "r²SCAN+SOC single point with density of states (9 atoms, 128 k-points, 1,024-point k-mesh for the density of states): 54 s on 16 vCPUs (AMD EPYC).", "Together these used 6.0 vCPU-hours."]}}